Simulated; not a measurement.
{"formula": "CePuO5", "space_group": "C2/c", "property": "magnetic ground state among collinear orders", "method": {"name": "r²SCAN", "program": "dft", "known_error": "On compounds of Ce, Yb and the actinides in our tests, it told rightly whether a magnet has a net moment or is an antiferromagnet in 29 of 41, and gave moments to 30 of 43 that have no magnetic order."}, "notes": ["The moments are spins alone, and a site's is that within a sphere whose radius is about 0.4 of its atom's shortest bond.", "A label such as O1 counts that element's sites, in the structure's order.", "The values with spin–orbit coupling rest on a further run, with no atom moved and the spins started along c. All the others leave it out. A small change in an actinide's spin doesn't show that the coupling matters little.", "A partly filled 5f shell has several states in r²SCAN, and a calculation can end in one that is up to 0.1 eV per atom above the lowest, with another gap and another ranking of the magnetic orders.", "The moments on plutonium are the spins alone, without the orbital moment, which opposes the spin and is usually as large or larger. The real moments on plutonium, and their order, may be quite different, or they may vanish.", "r²SCAN puts the filled 5f levels of plutonium too high and the empty ones too low, so the real gap may be much wider than r²SCAN's, as it was by 1.5 to 2 eV in our tests of three dioxides.", "With spin–orbit coupling a gap in r²SCAN is usually too narrow, so it needn't be nearer the real one than the gap without."], "caution": "Some of these results are doubtful; see the notes after them.", "structure": {"cell": {"a": 9.355, "b": 6.757, "c": 7.864, "beta": 116.06}, "sites": [["Ce", "4e", 0, 0.4678, 0.25], ["Pu", "4a", 0, 0, 0], ["O", "4e", 0, 0.1308, 0.25], ["O", "8f", 0.0147, 0.3132, 0.9557], ["O", "8f", 0.2202, 0.0191, 0.6155]], "relaxed_in": "r²SCAN", "starting_structure": "a calculated one from the Alexandria database"}, "values": {"magnetic_order": "ferromagnetic", "kind_of_order_is_decided_in_this_method": false, "net_moment_μB_per_formula_unit": 2.0, "magnetisation_T": 0.21, "site_moments_μB": {"Pu": 1.79, "O1": -0.05, "O2": -0.04, "O3": -0.1}, "with_spin_orbit": {"sizes_of_spin_moments_μB": {"Pu": 1.62}, "net_spin_moment_μB_per_formula_unit": 1.86}, "without_it_on_the_same_k_points": {"sizes_of_spin_moments_μB": {"Pu": 1.79}, "net_spin_moment_μB_per_formula_unit": 2.0}, "list_of_orders": [{"order": "parallel spins", "energy_meV_per_magnetic_atom": 0}, {"order": "spins opposed in none of the Pu–Pu pairs at 3.93 Å, all at 5.71 Å and all at 5.77 Å", "energy_meV_per_magnetic_atom": 0.7}, {"order": "spins opposed in none of the Pu–Pu pairs at 3.93 Å, half at 5.71 Å and half at 5.77 Å", "energy_meV_per_magnetic_atom": 1.2}, {"order": "spins opposed in half of the Pu–Pu pairs at 3.93 Å, half at 5.71 Å and none at 5.77 Å", "energy_meV_per_magnetic_atom": 4.1}, {"order": "spins opposed in all of the Pu–Pu pairs at 3.93 Å, all at 5.71 Å and none at 5.77 Å", "energy_meV_per_magnetic_atom": 8.0}]}, "ground_state": {"method": "r²SCAN", "program": "dft", "energy_above_hull_meV_per_atom": 128}, "notes_on_the_results": {"notes": ["By their coarse meshes of k-points, the list's energies can be several meV off.", "The magnetic order is undecided, since the lowest states are too close to rank with confidence. One of them has opposed spins and no net moment, and the values are for another.", "This is the lowest state found from ten collinear starts. The list's distances and energies, per Pu, are from rougher runs with fewer k-points, on the structure relaxed from parallel spins. With the full k-points, and relaxed only where that promised a gain, the best other state lies 0.6 meV per Pu higher. The gap depends on the order: in r²SCAN and on the same k-points, another state, with opposed spins and no net moment, has a gap that is 0.08 eV wider. In the rougher runs, an opposed order at +1.2 meV per Pu has a gap in r²SCAN that is 0.15 eV wider than parallel spins'. The list leaves out further states, from +4.4 up."]}}